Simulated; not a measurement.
{"formula": "C6H7NO6S2", "space_group": "P-1", "property": "orbital make-up of the electronic states", "method": {"name": "r²SCAN+rVV10, with Löwdin's projections of the states", "program": "our DFT code", "known_error": "In our tests on 61 crystals, our DFT code and VASP agreed within 0.05 eV on a centre and 1 point on a share nine times in ten, but another choice of orbitals often changes a share by 10 to 60% of itself, and typically moves a centre by 0.1 eV, or by 0.3 for an early metal's d and 0.7 for a metal's p."}, "notes": ["Our DFT code projects the states on free atoms' orbitals, made orthogonal by Löwdin's method, and our own script averages over energy, so counts and shares are approximate.", "A shell's centre is the mean energy of the middle 80% of its filled states, over all its element's atoms, and its marks are the means around their 10% and 90% points. Its count includes its share of the bonds, so a formally empty shell has one too.", "Energies are from the valence-band top, and states are counted down to −12 eV. A shell may have gaps between its marks, so its centre is a mean and needn't be a level. Weight in a distant band can pull a mark far out, and the centre too.", "The shares of the highest filled and the lowest empty state are means over any states that are degenerate with them. Those within 0.3 eV can differ, since a flatter band nearby can outweigh that state.", "The rest of the states lies in shells that aren't named, such as most elements' outer s, or in no orbital, as between the atoms.", "The remaining notes are on the crystal's structure and ground state.", "In a crystal of molecules, the gap in r²SCAN+rVV10 was typically 35 to 45% narrower than by G₀W₀ in our tests."], "caution": "Some of these results are doubtful; see the notes after them.", "structure": {"cell": {"a": 7.128, "b": 8.116, "c": 8.27, "alpha": 93.73, "beta": 107.46, "gamma": 92.96}, "sites": [["C", "2i", 0.1737, 0.2807, 0.4203], ["C", "2i", 0.199, 0.3234, 0.5906], ["C", "2i", 0.206, 0.3982, 0.3138], ["C", "2i", 0.2556, 0.4884, 0.6512], ["C", "2i", 0.2625, 0.5622, 0.3733], ["C", "2i", 0.2854, 0.6059, 0.5443], ["H", "2i", 0.177, 0.231, 0.6732], ["H", "2i", 0.2915, 0.6523, 0.2912], ["H", "2i", 0.279, 0.5242, 0.7846], ["H", "2i", 0.2895, 0.7775, 0.0224], ["H", "2i", 0.3304, 0.7329, 0.5946], ["H", "2i", 0.4253, -0.0129, 0.1696], ["H", "2i", 0.5105, 0.7707, 0.0363], ["O", "2i", 0.0335, 0.6822, 0.9978], ["O", "2i", 0.1169, 0.928, 0.7678], ["O", "2i", 0.1842, 0.9521, 0.4066], ["O", "2i", 0.3216, 0.3705, 0.037], ["O", "2i", 0.4049, 0.1, 0.2192], ["O", "2i", 0.4216, 0.806, 0.0982], ["N", "2i", 0.2004, 0.1099, 0.149], ["S", "2i", 0.0925, 0.0828, 0.312], ["S", "2i", 0.1684, 0.3134, 0.1036]], "relaxed_in": "r²SCAN+rVV10", "starting_structure": "a measured one from the Crystallography Open Database"}, "values": {"filled_shells": {"C 2p": {"electrons_per_atom": 2.9, "centre_eV": -4.09, "lower_mark_eV": -9.3, "upper_mark_eV": -0.4}, "H 1s": {"electrons_per_atom": 0.5, "centre_eV": -5.5, "lower_mark_eV": -9.0, "upper_mark_eV": -2.5}, "O 2p": {"electrons_per_atom": 4.8, "centre_eV": -3.32, "lower_mark_eV": -7.1, "upper_mark_eV": -0.9}, "N 2p": {"electrons_per_atom": 3.4, "centre_eV": -4.41, "lower_mark_eV": -9.7, "upper_mark_eV": -0.3}, "S 3p": {"electrons_per_atom": 1.7, "centre_eV": -7.01, "lower_mark_eV": -10.6, "upper_mark_eV": -3.5}}, "shares_within_0.3_eV_of_the_valence_band_top_percent": {"C 2p": 47, "O 2p": 35, "N 2p": 13, "S 3p": 1, "the rest": 4}, "shares_within_0.3_eV_of_the_conduction_band_bottom_percent": {"C 2p": 77, "S 3p": 7, "O 2p": 7, "N 2p": 1, "the rest": 7}, "shares_of_the_highest_filled_state_percent": {"C 2p": 39, "O 2p": 32, "N 2p": 23, "S 3p": 1, "the rest": 5}, "shares_of_the_lowest_empty_state_percent": {"C 2p": 78, "S 3p": 7, "O 2p": 6, "N 2p": 1, "the rest": 8}}, "ground_state": {"method": "r²SCAN+rVV10", "program": "our DFT code", "energy_above_hull_meV_per_atom": 357, "magnetic_order": "none"}, "notes_on_the_results": {"notes": ["What a shell has below the lowest energy that is counted, as in the 2s bands of N, O and F, is left out, so its count can be short. That limit may run through a band here, so the marks and centres of S 3p may depend on it."]}, "run_times": {"this_property": ["Our DFT code, r²SCAN+rVV10 single point with density of states (44 atoms, 48 k-points, 392-point k-mesh for the density of states): 76 s on 16 vCPUs (AMD EPYC)."]}}